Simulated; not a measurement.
{"formula": "Ba2Ni2Si", "space_group": "R-3m", "property": "phonon-limited electrical resistivity", "method": {"name": "An attempt at harmonic phonons and their coupling to each spin's electrons by linear response in PBEsol, without spin–orbit coupling", "program": "dft", "known_error": "It leaves out magnons and disorder of the spins, and in our tests it gave 0.24 to 0.79 times the measured resistivities of seven magnets that are ordered at 300 K, and Fe's current a polarisation of 21%, against 77% measured in a film (arXiv:2412.20531)."}, "notes": ["It's in PBEsol since we don't run r²SCAN's linear response on magnets.", "The remaining notes are on the crystal's structure and ground state.", "r²SCAN+rVV10 can give a metal moments that are too large, or that the real one lacks, and can choose the wrong order."], "caution": "Some of these results are doubtful; see the notes after them.", "structure": {"cell": {"a": 4.054, "c": 27.666}, "sites": [["Ba", "6c", 0, 0, 0.4278], ["Ni", "6c", 0, 0, 0.3184], ["Si", "3a", 0, 0, 0]], "relaxed_in": "r²SCAN+rVV10", "starting_structure": "a calculated one from the Alexandria database"}, "values": {"resistivity_300K_microohm_cm": null}, "ground_state": {"method": "r²SCAN+rVV10", "program": "dft", "energy_above_hull_meV_per_atom": 21, "magnetic_order": "ferromagnetic", "kind_of_order_is_decided_in_this_method": false}, "notes_on_the_results": {"notes": ["No value is given. PBEsol loses or turns 48% of its moments, so the response would be of another state than the ground state's. Either state may be the real one.", "Its moments change by 100% with the smearing and k-points of the linear response, so they are too fragile for it.", "The run wasn't on the structure given, but on the one to which it relaxes again in PBEsol without dispersion forces.", "The remaining notes are on the crystal's structure and ground state.", "The magnetic order is undecided, since a rougher run with opposed spins, which are slight within the atomic spheres, ended near or below parallel spins and wasn't followed up."]}, "run_times": {"this_property": ["PBEsol single point, 3 runs (5 atoms): from 8 s (100 k-points, spin-polarised) to 21 s (722 k-points, spin-polarised) on 4 vCPUs (Intel Xeon), summing to 42 s.", "PBEsol relaxation (5 atoms, 392 k-points, 7 steps): 15 s on 4 vCPUs (Intel Xeon).", "PBEsol DFPT electron–phonon coupling with its ground state and Boltzmann resistivity, stopped early after an imaginary phonon (5 atoms, 432 k-points, 16-point q-mesh, spin-polarised): 31 min on 60 vCPUs (Intel Xeon).", "Together these used 31 vCPU-hours."]}}